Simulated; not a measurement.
{"formula": "Bi6WO12", "space_group": "R-3", "property": "Seebeck coefficient against doping and temperature", "of": {"carriers": "holes"}, "method": {"name": "Boltzmann equation at a constant relaxation time, on HSE06's bands with spin–orbit coupling, as our own script fitted them to its levels and r²SCAN's", "program": "The DFT code and BoltzTraP2 26.3.1"}, "notes": ["BoltzTraP2 interpolated the bands from 119 k-points that symmetry leaves distinct, and misses further points near the edges by about 1 meV.", "Each mass is that of one parabolic band with as many holes and the same conductivity or Seebeck coefficient.", "The values without an axis are for grains of all orientations side by side.", "While one sign of carrier conducts, the coefficient depends on how the relaxation time changes with energy, and not on its length. The second set of values has scattering in proportion to the density of states, which in doped crystals missed measurements by more, nearly always falling short, and sometimes had the wrong sign.", "Doping only moves the Fermi level in the static crystal's bands, which is crude at 10²¹ per cm³. Phonon drag and polarons are left out, and whether the crystal can be so doped or so heated isn't calculated.", "The remaining notes are on the crystal's structure and ground state.", "With spin–orbit coupling a gap in r²SCAN is usually too narrow, so it needn't be nearer the real one than the gap without."], "caution": "Some of these results are doubtful; see the notes after them.", "structure": {"cell": {"a": 10.446, "c": 9.353}, "sites": [["Bi", "18f", 0.0466, 0.2374, 0.6599], ["W", "3a", 0, 0, 0], ["O", "18f", 0.0409, 0.1686, 0.8835], ["O", "18f", 0.0393, 0.1994, 0.3861]], "relaxed_in": "r²SCAN", "starting_structure": "a calculated one from the Alexandria database"}, "values": {"net_doping_per_cm3": [1e+18, 1e+19, 1e+20, 1e+21], "seebeck_coefficient_microvolt_per_K": {"300 K": [536, 340, 167, 66], "600 K": [656, 458, 268, 110], "900 K": [715, 517, 321, 140]}, "seebeck_coefficient_with_scattering_by_density_of_states_microvolt_per_K": {"300 K": [465, 271, 102, 23], "600 K": [568, 371, 183, 45], "900 K": [632, 434, 240, 72]}, "seebeck_coefficient_by_axis_microvolt_per_K": {"a": {"300 K": [534, 339, 165, 63], "600 K": [652, 455, 265, 107], "900 K": [711, 513, 318, 137]}, "c": {"300 K": [547, 352, 180, 84], "600 K": [680, 483, 293, 129], "900 K": [737, 539, 342, 155]}}, "conductivity_over_relaxation_time_1e18_per_ohm_m_s": {"300 K": [0.024, 0.23, 2.2, 19], "600 K": [0.021, 0.2, 2.0, 17], "900 K": [0.017, 0.17, 1.7, 14]}, "conductivity_over_relaxation_time_by_axis_1e18_per_ohm_m_s": {"a": {"300 K": [0.032, 0.31, 3.0, 25], "600 K": [0.027, 0.27, 2.6, 22], "900 K": [0.022, 0.22, 2.1, 18]}, "c": {"300 K": [0.0076, 0.076, 0.75, 8.4], "600 K": [0.0077, 0.077, 0.77, 7.8], "900 K": [0.0072, 0.072, 0.71, 6.7]}}, "fermi_level_below_the_valence_band_top_eV": {"300 K": [-0.09, -0.03, 0.04, 0.19], "600 K": [-0.26, -0.14, -0.01, 0.17], "900 K": [-0.45, -0.27, -0.08, 0.13]}, "conductivity_mass_in_electron_masses": {"300 K": [1.2, 1.2, 1.3, 1.5], "600 K": [1.4, 1.4, 1.4, 1.7], "900 K": [1.7, 1.7, 1.7, 2.0]}, "seebeck_mass_in_electron_masses": {"300 K": [1.4, 1.4, 1.5, 2.3], "600 K": [1.8, 1.8, 1.8, 2.0], "900 K": [1.9, 1.9, 1.9, 1.8]}, "highest_power_factor_over_relaxation_time_1e10_W_per_m_K2_s": {"300 K": 9.0, "600 K": 22, "900 K": 29}, "doping_at_that_power_factor_per_cm3": {"300 K": 7e+20, "600 K": 6e+20, "900 K": 7e+20}, "seebeck_coefficient_at_that_power_factor_microvolt_per_K": {"300 K": 81, "600 K": 142, "900 K": 172}, "with_a_coefficient_of_at_least_100_microvolt_per_K": {"highest_power_factor_over_relaxation_time_1e10_W_per_m_K2_s": {"300 K": 8.3}, "doping_at_that_power_factor_per_cm3": {"300 K": 4e+20}, "seebeck_coefficient_at_that_power_factor_microvolt_per_K": {"300 K": 101}}, "gap_of_these_bands_eV": 2.83}, "ground_state": {"method": "r²SCAN", "program": "dft", "energy_above_hull_meV_per_atom": 13, "magnetic_order": "none"}, "notes_on_the_results": {"notes": ["The bands are r²SCAN's, corrected by a fit to HSE06's own levels at 36 k-points. Near the edges the fit misses a point that is left out of it by about 4 meV, on average.", "The bands have a gap of 2.83 eV, against a gap of 2.18 eV in r²SCAN with spin–orbit coupling.", "Within 0.3 eV of their top, the valence bands have maxima at the zone-boundary point k = (0, 1, 0.5) (one valley) and at the zone-boundary point k = (0, 1, 0.5) (one valley, 0.12 eV lower). Here k is in the reciprocal axes of the conventional cell. Valleys with a barrier of under 15 meV between them count as one.", "The highest power factor is sought among the dopings of 10¹⁷ to 10²¹ per cm³ that give the coefficient the carriers' own sign, and leave the Fermi level within 0.5 eV of the gap. At 300 K its coefficient is under 100 μV/K in size, so the carriers' own conduction of heat would leave a poor thermoelectric.", "The remaining notes are on the crystal's structure and ground state.", "Without spin–orbit coupling, a wide gap in r²SCAN of an oxide of Bi is typically within about 10% of the measured edge of absorption."], "on_the_method": {"known_error": "In our only tests with gaps over 1 eV in r²SCAN, on three oxides and TiCoSb, whose gaps reach 2.2 eV, it fell short of all 14 measured coefficients, typically by a third."}}, "run_times": {"this_property": ["r²SCAN+SOC single point with band energies, 6 runs (19 atoms, 54 k-points): from 13 s (bands at 4 k-points) to 42 s (bands at 56 k-points) on 16 vCPUs (AMD EPYC), summing to 2.6 min.", "Gaussian-process model of a hybrid's correction to the bands, 3 runs: 1 to 2 s each on 4 vCPUs, summing to 4 s.", "HSE06+SOC single point with band energies, 5 runs (19 atoms, 3×3×3 k-mesh, bands at 6 k-points, light settings): 1.8 to 2.9 min each on 32 vCPUs (AMD EPYC), summing to 11 min.", "BoltzTraP2, band interpolation and Boltzmann transport (19 atoms, 9 bands, 119 irreducible k-points): 3 s on 4 vCPUs (AMD EPYC).", "BoltzTraP2, band interpolation and search for valleys (19 atoms, 9 bands, 119 irreducible k-points): 2 s on 4 vCPUs (AMD EPYC).", "Together these used 6.4 vCPU-hours."]}}